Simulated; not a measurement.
{"layers_of": "PF3", "formula": "PF3", "series": "Only the coverage changes.", "face": "Rh(100)", "about": "Part of a network of reactions for the thermal atomic layer deposition of Rh on itself. The slab was cut from the crystal at rev-vdW-DF2's lattice (a = 3.811 Å), and is 7.6 Å thick, with its lowest 60% of atoms held. In rev-vdW-DF2 its surface energy is 14% above that of the lowest face that was tried, (111). In rev-vdW-DF2's tests of this slab with Cl, CO and an adatom, a finer k-mesh than the energies' moved an energy of adsorption by up to 0.01 eV (0.6%), a wider cell (where the site was the same) by 0.007 eV (0.4%), and more held layers by 0.02 eV (1.1%), where the percentages are of those energies' mean size.", "method": "Plane-wave PAW DFT in our DFT code. rev-vdW-DF2 made the structures and vibrations, from starts that learned potentials proposed, and r²SCAN+rVV10, optB88-vdW and RPBE are single points on those structures. optB88-vdW is close kin to rev-vdW-DF2, so their agreement shows little. RPBE has no dispersion, so it binds large fragments too weakly, to the slab and to each other. A star marks what is adsorbed. Energies are electronic, with no zero-point energy unless they say so. PET-MAD ran with D3 dispersion. The slab is Rh80, with its lowest 48 atoms held, in a cell of 1.16 nm² by 25 Å, with a dipole correction. Its k-mesh is 2×2 shifted for structures and 3×3 for energies, which are extrapolated from a Gaussian smearing of 0.2 eV. Each energy had a search for lower electronic states. rev-vdW-DF2's also tested for a magnet, and the other methods have spin only where it found one. Each layer is the lowest that was found with every copy whole and touching the slab, and with no atom of the slab over about 1.8 Å from its site. It has to repeat with the cell, so an order that doesn't fit is missed. Copies may not come within bonding distance, of about 1.25 single bonds, except by metal, Si or B atoms, or as bare P. Nothing here tests a layer against breaking up, or against a compound of the film.", "known_errors": ["Against 9 binding energies of H, O and small molecules on Ru, Rh and Ir, derived from measurements, the mean absolute error was 0.33 eV (29% of the mean size) in rev-vdW-DF2, 0.49 (43%) in r²SCAN+rVV10, 0.33 (29%) in optB88-vdW and 0.29 (25%) in RPBE. In rev-vdW-DF2, all of them were too strong. RPBE's error is mostly that of NH₃ and two alkanes, which it binds too weakly or not at all. In rev-vdW-DF2, 7 differences between them of over 0.2 eV (0.61 on average) were 25% off, and 100% had the right sign. So rev-vdW-DF2 missed our pass mark (0.2 eV and 25%, with differences under 50% off and 85% right in sign). Trends between faces are barely tested. No measured case had a halogen, a precursor or a large ligand, or was on Mo or a compound.", "Against the 7 densest layers seen in vacuum on Ru and Rh, the mean absolute error was 0.10 of a layer (17% of the mean size) in rev-vdW-DF2, 0.14 (23%) in r²SCAN+rVV10, 0.10 (17%) in optB88-vdW and 0.08 (14%) in RPBE. Ours end where one more molecule binds by under 30 kT, partly at assumed temperatures, and Cl's and Br's were 56% and 31% too dense in rev-vdW-DF2, though slow sticking may limit the measured ones. Against 2 measured falls of binding with coverage on Ru, the mean absolute error was 0.18 eV (41% of the mean size) in rev-vdW-DF2, 0.15 (34%) in r²SCAN+rVV10, 0.18 (40%) in optB88-vdW and 0.07 (16%) in RPBE. So rev-vdW-DF2 met our pass mark (20% in the layers, and 0.2 eV and 50% in the falls). No measured case was of a large ligand, or on Mo or a compound.", "For 42 random fragments and faces, a search twice as long from another seed differed by 0.010 eV a copy on average over 216 counts (4% of their mean change with coverage), and 0.24 at worst, where no atom of the slab had moved by over 0.8 Å. Where one had, it was 0.037 eV a copy on average over 69 counts (11% of their mean change with coverage), and 0.23 at worst.", "In 54 random cases with no spin in the narrower cells, VASP's r²SCAN+rVV10 gave the changes in a copy's mean energy with coverage within 0.011 eV of this program's on average (2.4% of their mean size), and 0.05 eV at worst."], "search": "At each count the learned potential PET-MAD began 64 to 96 relaxations, of ordered and random arrangements and of changes to the lowest. Another learned potential also ranked the lowest, with short anneals. DFT relaxed up to 5 of each count, and a lower one may exist.", "reaction": "PF3(g) → PF3*", "how_to_read": "A further copy's energy is the mean for those added since the row before. Structures have z from the clean slab's highest atom. Only the last listed copy vibrates, with everything else still, and it needn't be a typical one.", "clean_face_in_rev-vdW-DF2": {"sides_Å": [[10.78, 0.0], [0.0, 10.78]], "repeats_of_its_smallest_cell": 16, "work_function_eV": 5.37, "highest_atoms_Å": "Rh 1.35 1.35 -1.82; Rh 1.35 4.04 -1.82; Rh 1.35 6.74 -1.82; Rh 1.35 9.43 -1.82; Rh 4.04 1.35 -1.82; Rh 4.04 4.04 -1.82; Rh 4.04 6.74 -1.82; Rh 4.04 9.43 -1.82; Rh 6.74 1.35 -1.82; Rh 6.74 4.04 -1.82; Rh 6.74 6.74 -1.82; Rh 6.74 9.43 -1.82; Rh 9.43 1.35 -1.82; Rh 9.43 4.04 -1.82; Rh 9.43 6.74 -1.82; Rh 9.43 9.43 -1.82; Rh 0.00 0.00 0.00; Rh 0.00 2.70 0.00; Rh 0.00 5.39 0.00; Rh 0.00 8.09 0.00; Rh 2.70 0.00 0.00; Rh 2.70 2.70 0.00; Rh 2.70 5.39 0.00; Rh 2.70 8.09 0.00; Rh 5.39 0.00 0.00; Rh 5.39 2.70 0.00; Rh 5.39 5.39 0.00; Rh 5.39 8.09 0.00; Rh 8.09 0.00 0.00; Rh 8.09 2.69 0.00; Rh 8.08 5.39 0.00; Rh 8.09 8.09 0.00"}, "layers": [{"copies": 1, "per_nm²": 0.9, "each_further_copy_eV": {"rev-vdW-DF2": -1.85, "r²SCAN+rVV10": -2.31, "optB88-vdW": -1.85, "RPBE": -1.27, "range": "1.04 eV, 57% of their mean size (0.46 eV without RPBE)", "signs": "agree"}, "in_rev-vdW-DF2": {"copies_by_their_bonds": {"P to 1 Rh": 1}, "bonds_to_the_slab_Å": {"P–Rh": "2.14"}, "mean_bader_charge_e": 0.04, "work_function_eV": 5.51, "largest_move_of_a_slab_atom_Å": 0.14, "the_last_copy's_wavenumbers_cm-1": "15 25 28 171 171 204 341 343 491 809 812 813", "structure_Å": "F 9.28 5.16 3.12; P 7.95 5.34 2.28; F 7.10 4.23 3.01; F 7.39 6.59 3.06"}}, {"copies": 2, "per_nm²": 1.7, "each_further_copy_eV": {"rev-vdW-DF2": -1.87, "r²SCAN+rVV10": -2.35, "optB88-vdW": -1.89, "RPBE": -1.24, "range": "1.11 eV, 60% of their mean size (0.48 eV without RPBE)", "signs": "agree"}, "mean_of_all_copies_eV": {"rev-vdW-DF2": -1.86, "r²SCAN+rVV10": -2.33, "optB88-vdW": -1.87, "RPBE": -1.25}, "in_rev-vdW-DF2": {"copies_by_their_bonds": {"P to 1 Rh": 2}, "bonds_to_the_slab_Å": {"P–Rh": "2.15"}, "to_the_nearest_other_copy_Å": "3.50", "mean_bader_charge_e": 0.05, "work_function_eV": 5.6, "largest_move_of_a_slab_atom_Å": 0.14, "the_last_copy's_wavenumbers_cm-1": "15 27 30 170 171 203 341 343 490 808 814 817", "structure_Å": "F 2.69 4.20 3.12; P 2.70 5.54 2.28; F 3.89 6.26 3.03; F 1.51 6.26 3.03; F 2.75 -1.18 3.13; P 2.71 0.15 2.28; F 3.87 0.91 3.02; F 1.50 0.84 3.03"}}, {"copies": 3, "per_nm²": 2.6, "each_further_copy_eV": {"rev-vdW-DF2": -1.87, "r²SCAN+rVV10": -2.35, "optB88-vdW": -1.9, "RPBE": -1.24, "range": "1.11 eV, 60% of their mean size (0.48 eV without RPBE)", "signs": "agree"}, "mean_of_all_copies_eV": {"rev-vdW-DF2": -1.87, "r²SCAN+rVV10": -2.33, "optB88-vdW": -1.88, "RPBE": -1.25}, "in_rev-vdW-DF2": {"copies_by_their_bonds": {"P to 1 Rh": 3}, "bonds_to_the_slab_Å": {"P–Rh": "2.15"}, "to_the_nearest_other_copy_Å": "3.37 to 3.41", "mean_bader_charge_e": 0.06, "work_function_eV": 5.68, "largest_move_of_a_slab_atom_Å": 0.14, "the_last_copy's_wavenumbers_cm-1": "18 28 30 170 171 203 341 343 490 808 816 817", "structure_Å": "F 4.81 6.84 3.05; P 5.29 8.12 2.28; F 4.37 9.17 3.02; F 6.61 8.38 3.09; F 11.98 7.93 3.11; P 10.65 8.06 2.28; F 9.83 6.93 3.02; F 10.04 9.30 3.04; F 4.16 3.39 3.04; P 5.42 2.84 2.27; F 6.51 3.72 3.01; F 5.62 1.52 3.12"}}, {"copies": 4, "per_nm²": 3.4, "each_further_copy_eV": {"rev-vdW-DF2": -1.89, "r²SCAN+rVV10": -2.37, "optB88-vdW": -1.93, "RPBE": -1.2, "range": "1.17 eV, 63% of their mean size (0.48 eV without RPBE)", "signs": "agree"}, "mean_of_all_copies_eV": {"rev-vdW-DF2": -1.87, "r²SCAN+rVV10": -2.34, "optB88-vdW": -1.89, "RPBE": -1.24}, "in_rev-vdW-DF2": {"copies_by_their_bonds": {"P to 1 Rh": 4}, "bonds_to_the_slab_Å": {"P–Rh": "2.15"}, "to_the_nearest_other_copy_Å": "3.43 to 3.44", "mean_bader_charge_e": 0.07, "work_function_eV": 5.74, "largest_move_of_a_slab_atom_Å": 0.13, "the_last_copy's_wavenumbers_cm-1": "16 28 34 170 171 203 341 342 489 807 817 818", "structure_Å": "F -0.94 9.26 3.00; P -0.12 8.13 2.27; F 1.21 8.26 3.10; F -0.73 6.89 3.04; F 4.66 9.32 3.03; P 5.27 8.07 2.27; F 6.60 7.95 3.10; F 4.45 6.95 3.02; F 9.58 2.81 3.11; P 10.91 2.71 2.27; F 11.72 3.84 3.01; F 11.54 1.47 3.03; F 5.96 3.87 3.08; P 5.48 2.60 2.27; F 6.39 1.54 2.99; F 4.15 2.33 3.08"}}, {"copies": 5, "per_nm²": 4.3, "each_further_copy_eV": {"rev-vdW-DF2": -1.89, "r²SCAN+rVV10": -2.45, "optB88-vdW": -1.96, "RPBE": -0.87, "range": "1.58 eV, 88% of their mean size (0.56 eV without RPBE)", "signs": "agree"}, "mean_of_all_copies_eV": {"rev-vdW-DF2": -1.87, "r²SCAN+rVV10": -2.36, "optB88-vdW": -1.91, "RPBE": -1.16}, "in_rev-vdW-DF2": {"copies_by_their_bonds": {"P to 1 Rh": 5}, "bonds_to_the_slab_Å": {"P–Rh": "2.15"}, "to_the_nearest_other_copy_Å": "2.85 to 3.18", "mean_bader_charge_e": 0.06, "work_function_eV": 5.78, "largest_move_of_a_slab_atom_Å": 0.14, "the_last_copy's_wavenumbers_cm-1": "43 60 70 165 173 202 339 350 489 798 813 824", "structure_Å": "F 6.51 6.90 2.84; P 5.53 5.80 2.25; F 4.23 6.23 3.03; F 5.97 4.62 3.20; F 10.01 6.85 3.03; P 10.66 8.08 2.28; F 12.01 8.15 3.10; F 9.89 9.23 3.03; F 9.60 1.60 2.84; P 8.50 2.57 2.25; F 8.92 3.87 3.02; F 7.32 2.12 3.20; F 4.29 9.27 2.84; P 5.26 10.37 2.25; F 6.57 9.94 3.02; F 4.82 11.54 3.20; F 1.85 1.53 3.03; P 2.29 2.83 2.25; F 3.46 3.27 3.20; F 1.19 3.81 2.84"}}, {"copies": 6, "per_nm²": 5.2, "each_further_copy_eV": {"rev-vdW-DF2": -1.07, "r²SCAN+rVV10": -1.77, "optB88-vdW": -1.11, "RPBE": 0.38, "range": "2.15 eV, 199% of their mean size (0.70 eV without RPBE)", "signs": "differ, but only by RPBE's"}, "mean_of_all_copies_eV": {"rev-vdW-DF2": -1.74, "r²SCAN+rVV10": -2.26, "optB88-vdW": -1.77, "RPBE": -0.91}, "in_rev-vdW-DF2": {"copies_by_their_bonds": {"P to 1 Rh": 6}, "bonds_to_the_slab_Å": {"P–Rh": "2.15 to 2.17"}, "to_the_nearest_other_copy_Å": "2.59 to 2.62", "mean_bader_charge_e": 0.06, "work_function_eV": 5.79, "largest_move_of_a_slab_atom_Å": 0.15, "the_last_copy's_wavenumbers_cm-1": "90 90 123 159 165 199 359 360 492 797 824 833", "structure_Å": "F 8.92 5.23 3.24; P 7.88 5.87 2.25; F 6.58 5.48 3.03; F 7.97 7.36 2.79; F 3.91 9.88 2.89; P 5.27 10.36 2.26; F 6.21 9.29 2.93; F 5.55 11.53 3.27; F 1.37 3.42 2.99; P 2.08 2.27 2.17; F 1.15 1.08 2.64; F 3.24 2.00 3.19; F -0.82 9.57 2.93; P 0.12 8.50 2.26; F 1.48 8.99 2.89; F -0.16 7.33 3.27; F 4.24 7.01 2.64; P 3.31 5.81 2.17; F 2.15 6.09 3.19; F 4.02 4.67 2.99; F 7.25 2.85 3.24; P 8.29 2.21 2.25; F 9.59 2.61 3.03; F 8.20 0.73 2.79"}}, {"copies": 7, "per_nm²": 6.0, "each_further_copy_eV": {"rev-vdW-DF2": 0.31, "r²SCAN+rVV10": -0.47, "optB88-vdW": 0.28, "RPBE": 2.1, "range": "2.57 eV, 325% of their mean size (0.78 eV without RPBE)", "signs": "differ"}, "mean_of_all_copies_eV": {"rev-vdW-DF2": -1.45, "r²SCAN+rVV10": -2.01, "optB88-vdW": -1.48, "RPBE": -0.48}, "in_rev-vdW-DF2": {"copies_by_their_bonds": {"P to 1 Rh": 5, "P to 2 Rh": 1, "P to 3 Rh": 1}, "bonds_to_the_slab_Å": {"P–Rh": "2.16 to 2.87"}, "to_the_nearest_other_copy_Å": "2.40 to 2.65", "mean_bader_charge_e": 0.04, "work_function_eV": 5.96, "largest_move_of_a_slab_atom_Å": 0.36, "the_last_copy_is_bonded": "P to 3 Rh", "the_last_copy's_wavenumbers_cm-1": "132 144 150 165 193 230 368 398 491 674 708 820", "structure_Å": "F 5.39 3.49 3.46; P 5.47 4.20 2.04; F 6.75 5.05 2.51; F 4.21 5.10 2.38; F 5.28 9.31 3.21; P 5.79 8.10 2.35; F 5.26 7.02 3.36; F 7.29 8.04 2.84; F 9.39 9.40 2.76; P 10.25 10.62 2.27; F 9.47 11.77 3.00; F 11.39 10.49 3.34; F 2.74 1.05 2.93; P 2.28 2.40 2.28; F 2.78 3.35 3.42; F 0.78 2.39 2.78; F 11.28 5.10 3.27; P 10.14 5.19 2.19; F 9.31 3.95 2.70; F 9.29 6.31 2.90; F 0.70 7.92 2.76; P 2.21 7.93 2.28; F 2.64 6.72 3.18; F 2.72 9.07 3.23; F 5.28 1.05 3.09; P 6.28 1.11 1.88; F 7.33 2.14 2.54; F 7.19 -0.12 2.44"}}, {"copies": 8, "per_nm²": 6.9, "each_further_copy_eV": {"rev-vdW-DF2": 1.05, "r²SCAN+rVV10": 0.07, "optB88-vdW": 0.89, "RPBE": 3.05, "range": "2.98 eV, 236% of their mean size (0.98 eV without RPBE)", "signs": "agree"}, "mean_of_all_copies_eV": {"rev-vdW-DF2": -1.14, "r²SCAN+rVV10": -1.75, "optB88-vdW": -1.18, "RPBE": -0.04}, "in_rev-vdW-DF2": {"copies_by_their_bonds": {"P to 1 Rh": 8}, "bonds_to_the_slab_Å": {"P–Rh": "2.15 to 2.16"}, "to_the_nearest_other_copy_Å": "2.29", "mean_bader_charge_e": 0.08, "work_function_eV": 5.82, "largest_move_of_a_slab_atom_Å": 0.16, "the_last_copy's_wavenumbers_cm-1": "132 162 167 174 228 229 386 417 520 838 851 871", "structure_Å": "F 5.52 6.54 2.86; P 5.27 7.98 2.30; F 3.83 8.23 2.85; F 5.98 8.69 3.50; F 10.91 1.15 2.86; P 10.66 2.59 2.30; F 9.22 2.84 2.85; F 11.37 3.30 3.50; F -0.13 9.66 2.84; P 0.12 8.22 2.29; F -0.58 7.52 3.51; F 1.56 7.97 2.85; F 5.26 4.27 2.84; P 5.51 2.83 2.29; F 4.81 2.13 3.51; F 6.95 2.58 2.85; F 2.57 1.57 2.84; P 2.82 0.13 2.29; F 2.11 -0.57 3.51; F 4.26 -0.11 2.85; F 7.96 6.96 2.84; P 8.21 5.52 2.29; F 7.50 4.82 3.51; F 9.65 5.28 2.85; F 8.22 9.24 2.86; P 7.97 10.67 2.30; F 6.53 10.92 2.85; F 8.67 11.38 3.50; F 3.28 5.99 3.50; P 2.58 5.28 2.30; F 2.83 3.85 2.86; F 1.14 5.53 2.85"}}], "denser_layers": "With 9 copies PET-MAD's relaxations left no such layer: a copy rose out of contact with the slab (42 starts); two copies came within bonding distance (10 starts); a copy broke up (6 starts); one of the slab's atoms left its site (6 starts). DFT didn't try that count. So the last row is where the search ended, and a real layer may saturate before or after it.", "whether_the_methods_agree_on_further_copies": {"margin_eV": 0.05, "on_each_member's_sign": {"agree": 6, "disagree": 2}, "on_each_pair's_order": {"agree": 18, "disagree": 5, "too_close_to_tell": 5}}, "run_times": ["a search for a fragment's layers with the learned potential PET-MAD (116 atoms): 2,326 s on 16 vCPUs (Intel Xeon).", "anneals by molecular dynamics, and relaxations with a learned potential, and not DFT, 8 runs (84 to 112 atoms): 103 to 159 s each on one shared H100.", "relaxations with a learned potential, and not DFT, 8 runs (84 to 112 atoms): 1 to 2 s each on one shared H100.", "rev-vdW-DF2 relaxation of a slab in our DFT code, 35 runs (80 to 112 atoms): 67 to 448 s each on 16 vCPUs (AMD EPYC, Intel Xeon).", "rev-vdW-DF2 single point on a slab in our DFT code, with a search for lower electronic states, 10 runs (80 to 112 atoms): 36 to 794 s each on 16 vCPUs (AMD EPYC, Intel Xeon).", "r²SCAN+rVV10 single point on a slab in our DFT code, with a search for lower electronic states, 9 runs (80 to 112 atoms): 157 to 580 s each on 16 vCPUs (AMD EPYC, Intel Xeon).", "optB88-vdW single point on a slab in our DFT code, with a search for lower electronic states, 9 runs (80 to 112 atoms): 70 to 137 s each on 16 vCPUs (AMD EPYC, Intel Xeon).", "RPBE single point on a slab in our DFT code, with a search for lower electronic states, 9 runs (80 to 112 atoms): 44 to 201 s each on 16 vCPUs (AMD EPYC, Intel Xeon).", "rev-vdW-DF2 force constants of an adsorbate by finite differences in our DFT code, 8 runs (84 to 112 atoms): 503 to 913 s each on 16 vCPUs (AMD EPYC, Intel Xeon)."]}